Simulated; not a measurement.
{"formula": "Ca2ThSi8O20", "space_group": "I422", "property": "point defect", "of": {"defect": "interstitial H"}, "method": {"name": "HSE06 supercell at one k-point, with the atoms held where r²SCAN left them after a search in PBEsol, and corrected for its size", "program": "VASP 6.6.1, with our DFT code for the band gap and the permittivities, and pydefect 0.10.1 for the correction", "known_error": "Hydrogen's levels were 0.09 eV from measured ones on average in eight semiconductors, though in wide gaps it came out deep where a shallow state is also seen."}, "notes": ["Charges from +1 to −1 were calculated, in a supercell of 124 atoms whose images lie 10.6 Å apart. There, at one mean-value k-point, away from Γ, VASP relaxed eleven defect structures with PBEsol, and then, with r²SCAN, the best at each charge that the defect held. A relaxation stops, often at its first step in the second functional, once it is predicted to gain under 4 meV more in the first or 8 meV in the second, and that gain is counted. One that runs out of steps may have up to 50 meV left. The size correction (after Kumagai and Oba) uses a static permittivity of 6.1 to 7.1 by axis.", "VASP then ran HSE06 on three of the defect's structures and on the perfect cell, with the atoms held. Those are the states that were stable in r²SCAN or might become so, and the hybrid hasn't tested any other charge. The valence-band top is the perfect cell's highest level, moved by r²SCAN's step from its k-point to the true top, and the gap of 6.8 eV is HSE06's by our DFT code. These values leave out spin–orbit coupling, which hardly changes the ground state's gap.", "Only its likeliest places were calculated, so a lower one may have been missed. Only the nearest neighbours are listed, so longer bonds may be left out.", "The remaining notes are on the crystal's structure and ground state.", "The gap in r²SCAN is typically 20 to 30% too narrow, by our tests."], "caution": "Some of these results are doubtful; see the notes after them.", "structure": {"cell": {"a": 7.478, "c": 15.041}, "sites": [["Ca", "4c", 0, 0.5, 0], ["Th", "2a", 0, 0, 0], ["Si", "16k", 0.1674, 0.2479, 0.6474], ["O", "8j", 0.2037, 0.7037, 0.25], ["O", "16k", 0.0485, 0.2463, 0.3733], ["O", "16k", 0.106, 0.2569, 0.9193]], "relaxed_in": "r²SCAN", "starting_structure": "a measured one from the Crystallography Open Database"}, "values": {"host_band_gap_eV": 6.79, "stable_charges": [1, -1], "transition_levels": [{"charges": "+1/-1", "above_valence_band_eV": 4.64, "below_conduction_band_eV": 2.15}]}, "ground_state": {"method": "r²SCAN", "program": "our DFT code", "energy_above_hull_meV_per_atom": 0, "magnetic_order": "none"}, "notes_on_the_results": {"notes": ["As the Fermi level rises through the gap, the defect's charge goes from +1 to −1. (+1/−1) lies 4.64 eV above the valence-band top and 2.15 eV below the conduction-band bottom. It takes more than one electron at once (negative U), and there the charge 0 lies 0.71 eV higher.", "Counting from the valence-band top, the study from r²SCAN's energies, in the same gap, has (+1/−1) at 4.56 eV.", "At a charge of +1, it has 1 O at 0.99 Å. At a charge of −1, it has 1 Si at 1.51 Å.", "HSE06 often makes so wide a gap too narrow, by a few tenths of an eV or, in the widest, by over 2 eV, so levels may lie further from one edge or both than is given, and one just inside the true gap may be missed."]}, "run_times": {"this_property": ["Our DFT code, r²SCAN single point (31 atoms, 3×3×3 k-mesh): 19 s on 4 vCPUs (AMD EPYC).", "Our DFT code, HSE06 single point (31 atoms, 16 k-points): 49 s on 16 vCPUs (AMD EPYC).", "Our DFT code, r²SCAN single point with band energies (31 atoms, 75 k-points, bands at 4 k-points): 32 s on 4 vCPUs (AMD EPYC).", "Our DFT code, r²SCAN DFPT Γ-point phonons, permittivity and Born charges with their ground state (31 atoms, 3×3×3 k-mesh, further k-points of its own for the field's response): 73 s on 16 vCPUs (AMD EPYC).", "pydefect, finite-size charge corrections, 13 runs: 2 to 3 s each on 4 vCPUs, summing to 32 s.", "Its runs, timed or not, include those on the perfect crystal, and the semilocal search for the defect's structures."]}}